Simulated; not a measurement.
{"formula": "Mg2NiZn3", "space_group": "R-3m", "property": "plasma frequency and Fermi velocity", "method": {"name": "r²SCAN", "program": "The DFT code and BoltzTraP2 26.3.1", "known_error": "In our tests on 28 metals, its plasma frequencies missed the measured ones by 13% in the median and were mostly too high, most of all in the magnets Fe and FeSn, at 1.7 and 2.6 times the measured."}, "notes": ["BoltzTraP2 interpolated the bands from 1652 irreducible k-points. The sums over the Fermi surface are at 300 K, without spin–orbit coupling. The plasma frequency is Drude's, unscreened. All electrons are taken to have one mean free path λ, which isn't calculated. Correlations that make electrons heavier are left out."], "values": {"plasma_frequency_eV": 5.68, "rms_fermi_velocity_1e5_m_per_s": 7.92, "resistivity_times_mean_free_path_1e-16_ohm_m2": 12.6, "lowest_plasma_frequency_eV": 5.33, "highest_plasma_frequency_eV": 5.85, "resistivity_times_mean_free_path_along_best_axis_1e-16_ohm_m2": 11.7, "resistivity_times_mean_free_path_along_worst_axis_1e-16_ohm_m2": 14.9}, "structure": {"cell": {"a": 5.029, "c": 12.268}, "sites": [["Mg", "6c", 0, 0, 0.3714], ["Ni", "3a", 0, 0, 0], ["Zn", "9d", 0.5, 0, 0.5]], "relaxed_in": "r²SCAN", "starting_structure": "a calculated one from the Alexandria database"}, "ground_state": {"method": "r²SCAN", "program": "dft", "energy_above_hull_meV_per_atom": 0, "magnetic_order": "none"}, "notes_on_the_results": {"notes": ["The plasma frequency is 5.85 eV in the ab plane and 5.33 along c, with a root mean square of 5.68. On their own k-mesh, these sums have 0.29 states per eV and atom at the Fermi level.", "The resistivity times λ is 11.7 × 10⁻¹⁶ Ω m² in the ab plane and 14.9 along c, with a harmonic mean of 12.6."]}, "run_times": {"this_property": ["r²SCAN single point with band energies, 5 runs (6 atoms, 8×8×8 k-mesh): from 10 s (bands at 85 k-points) to 15 s (bands at 320 k-points) on 4 vCPUs (AMD EPYC), summing to 65 s.", "r²SCAN single point with band energies, 2 runs (6 atoms, 8×8×8 k-mesh): 7 s (bands at 580 k-points) and 12 s (bands at 1,652 k-points) on 16 vCPUs (AMD EPYC).", "BoltzTraP2, band interpolation and Boltzmann transport, 4 runs (6 atoms, 4 bands): from 11 s (231 irreducible k-points) to 33 s (1,652 irreducible k-points) on 4 vCPUs (AMD EPYC), summing to 71 s.", "Together these used 14 vCPU-minutes."]}}